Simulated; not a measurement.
{"formula": "KCuMnCl6", "space_group": "C2", "property": "magnetic ordering temperature, exchange couplings and magnons", "method": {"name": "r²SCAN+U+rVV10 (U = 3 eV on Cu and 1.7 eV on Mn) fit to collinear orders' energies, with a classical Monte Carlo", "program": "The DFT code and UppASD 6.0.2", "known_error": "On oxides and fluorides with a U it was mostly too low, and came within a quarter of the measured ordering temperature for 7 of 9 in our first test but only 1 of 11 in a second, where it gave 0.1 to 2 times the measured one, and it was far too high for a ferromagnetic iodide."}, "notes": ["These values belong to the calculated collinear order, which may well not be the real one, and another order would have others.", "The couplings are from the energies of collinear orders, with the relaxed crystal held. 19 runs were made, in cells of up to 18 atoms. The k-meshes have 24 to 45 points.", "Without a U, this fit gave KCuF₃ five times its measured temperature, so with spins on Cu its temperatures may be far too high.", "The model leaves out anisotropy, which can hold a collinear order against a small gain.", "The Curie–Weiss temperature is much rougher than an ordering temperature, and can have the wrong sign where couplings compete.", "A coupling's neighbours are the number of such pairs that an atom of its first site has, on average.", "With a U the couplings and magnons may still be too strong. Classical spins order too low, which can hide that in the temperature.", "The remaining notes are on the crystal's structure and ground state.", "In our tests on five chlorides and bromides, the gap in r²SCAN with a U was up to 1.5 eV too narrow.", "r²SCAN+U+rVV10 can choose the wrong magnetic order, or give one to a crystal that really has none.", "Where Cu is beyond divalent, the gap and the moments can be false: r²SCAN with a U gave both to LaCuO₃, whose films are paramagnetic metals (Wang et al., arXiv:2504.07369, 2025)."], "caution": "The crystal's structure or ground state is in some doubt; see the notes after the results.", "values": {"curie_temperature_K": null, "mean_field_temperature_K": null, "curie_weiss_temperature_K": 18, "model_keeps_the_order": false, "magnon_bandwidth_meV": null, "mean_spins_with_what_they_induce_μB": {"Cu": 1.0, "Mn": 4.0}, "chief_couplings": [{"pair": "Cu–Mn", "distance_Å": 3.5, "neighbours": 1, "J_meV": 7.07}, {"pair": "Cu–Mn", "distance_Å": 3.75, "neighbours": 2, "J_meV": 0.43}, {"pair": "Cu–Mn", "distance_Å": 6.75, "neighbours": 1, "J_meV": 0.58}, {"pair": "Cu–Mn", "distance_Å": 7.4, "neighbours": 2, "J_meV": -0.04}, {"pair": "Cu–Cu", "distance_Å": 6.14, "neighbours": 4, "J_meV": -0.03}, {"pair": "Mn–Mn", "distance_Å": 6.14, "neighbours": 4, "J_meV": 0.24}, {"pair": "Mn–Mn", "distance_Å": 6.75, "neighbours": 2, "J_meV": -0.07}]}, "structure": {"cell": {"a": 6.749, "b": 10.254, "c": 6.75, "beta": 96.17}, "sites": [["K", "2a", 0, 0, 0], ["Cu", "2b", 0, 0.6864, 0.5], ["Mn", "2b", 0, 0.345, 0.5], ["Cl", "4c", 0.1168, 0.5162, 0.7093], ["Cl", "4c", 0.1626, 0.1988, 0.7124], ["Cl", "4c", 0.1804, 0.8332, 0.6933]], "relaxed_in": "r²SCAN+U+rVV10 (U = 3 eV on Cu and 1.7 eV on Mn)", "starting_structure": "a calculated one from the Alexandria database"}, "ground_state": {"method": "r²SCAN+U+rVV10", "program": "dft", "energy_above_hull_meV_per_atom": 45, "magnetic_order": "ferromagnetic", "kind_of_order_is_decided_in_this_method": false}, "notes_on_the_results": {"notes": ["They are fitted to E = −Σ J e·e over pairs of unit vectors, so a positive J favours parallel spins. There are 10 couplings, out to 7.4 Å, which take in those of longer bonds. Of the couplings, 3 are too small to tell from none, and taken as none. The fit misses the energies by 0.02 meV per spin, where those energies span 8.6 meV per spin.", "All of one atom's couplings add up to: Cu +8.29, Mn +9.24 meV.", "Cooled in UppASD, the model ends in another collinear order, 0.09 meV per spin below this order. That gain is 2.0% of the cooled state's energy. In that state the Cu–Mn pairs at 7.40 Å that are parallel in this order have a mean cosine of −1.00.", "In a classical Monte Carlo (UppASD) the cooled state orders at 8.6 K, against 35 K in mean field. Since that state isn't the collinear order that was calculated, neither of its temperatures is given as a value.", "With the same couplings, quantum spins that all had one S would have mean-field and Curie–Weiss temperatures (S + 1)/S times as large as these classical ones. But the model's moments differ in size, and if the real spins do too, no such factor holds.", "The remaining notes are on the crystal's structure and ground state.", "The magnetic order is undecided, since the lowest states are too close to rank with confidence."]}, "run_times": {"this_property": ["r²SCAN+U+rVV10 single point, 17 runs (18 atoms, 24 k-points, spin-polarised): 9 to 33 s each on 16 vCPUs (Intel Xeon), summing to 5.6 min.", "r²SCAN+U+rVV10 single point, 2 runs (9 atoms, 45 k-points, spin-polarised): 23 to 24 s each on 4 vCPUs (Intel Xeon).", "UppASD, classical Heisenberg Monte Carlo temperature scan with the model's ground state (2 spins and 11 couplings per cell, supercells of some thousands of spins): 22 s on 16 vCPUs (AMD EPYC).", "Together these used 99 vCPU-minutes."]}}